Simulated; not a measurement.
{"formula": "C14H24FeKN8", "space_group": "I4/m", "property": "magnetic ground state among collinear orders", "method": {"name": "r²SCAN+rVV10", "program": "dft", "known_error": "On insulators without a U in our tests, it told rightly whether a magnet has a net moment or is an antiferromagnet in 124 of 135, missed measured ordered moments by 0.4 μB on average, and gave an order to 9 of 22 that really have none. Its competing phases and elements may have used any of our builds. Put on one zero, their energies agreed within 0.13 meV per atom in nine of ten, but about one magnetic run in fifty ended in another state."}, "notes": ["The moments are spins alone, and a site's is that within a sphere whose radius is about 0.4 of its atom's shortest bond.", "Without a U, the gap in r²SCAN+rVV10 of a compound with moments on an open d shell can be several times too narrow."], "caution": "Some of these results are doubtful; see the notes after them.", "structure": {"cell": {"a": 8.65, "c": 11.975}, "sites": [["K", "2a", 0, 0, 0], ["Fe", "2b", 0, 0, 0.5], ["C", "4e", 0, 0, 0.3386], ["C", "8h", 0.3206, 0.3683, 0], ["C", "16i", 0.0818, 0.614, 0.1779], ["N", "4d", 0, 0.5, 0.25], ["N", "4e", 0, 0, 0.2413], ["N", "8h", 0.214, 0.2855, 0], ["H", "16i", -0.0028, 0.6682, 0.1232], ["H", "16i", 0.0523, 0.3324, 0.3707], ["H", "16i", 0.1358, 0.7, 0.2314]], "relaxed_in": "r²SCAN+rVV10", "starting_structure": "a measured one from the Crystallography Open Database"}, "values": {"magnetic_order": "ferromagnetic", "kind_of_order_is_decided_in_this_method": false, "net_moment_μB_per_formula_unit": 1.0, "magnetisation_T": 0.026, "site_moments_μB": {"Fe": 0.88}}, "ground_state": {"method": "r²SCAN+rVV10", "program": "dft", "energy_above_hull_meV_per_atom": 189}, "notes_on_the_results": {"notes": ["Its volume ends 6% smaller than in the measured structure from which it began.", "The magnetic order is undecided, since the lowest states are too close to rank with confidence. One of them has opposed spins and no net moment, and the values are for another. The spins lie 8.6 Å or more apart and hardly couple, so they would be paramagnetic at all but the lowest temperatures.", "This is the lowest state found from 13 collinear starts. With the two compared states relaxed and with the full k-points, the best other state, in which the share of Fe–Fe pairs that are opposed is half at 8.56 Å, lies within 0.1 meV per Fe of it.", "Parallel spins gain 233 meV per Fe on leaving the crystal's symmetry, under which the electrons share a degenerate level's orbitals equally. That comes from filling some of those orbitals rather than others, together with the distortion, and mostly from the filling if the atoms hardly move.", "A distortion to a lower symmetry shifts atoms by up to 0.05 Å, which is averaged out in the structure that is given.", "Holding a net 3 μB per Fe in place of 1 costs 2.7 eV with no atom moved, so that wasn't relaxed. Holding a net 5 μB per Fe in place of 1 costs 4.7 eV with no atom moved, so that wasn't relaxed."]}}